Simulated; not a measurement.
{"fragment": "Si2H6", "formula": "Si2H6", "covered_by": "Me-amd*, 4 in the cell, or 2.4 a nm²", "abbreviations": {"Me-amd": "N,N'-dimethylacetamidinate, C4H9N2"}, "face": "Ru(10-15)", "about": "Part of a network of reactions for the thermal atomic layer deposition of Ru on itself. The slab was cut from the crystal at rev-vdW-DF2's lattice (a = 2.711, c = 4.276 Å), and is 7.2 Å thick, with its lowest 50% of atoms held. It has narrow (0001) terraces, between steps of both close-packed sorts. In rev-vdW-DF2's tests of this slab with Cl, CO and an adatom, a finer k-mesh than the energies' moved an energy of adsorption by up to 0.01 eV (0.6%), a wider cell (where the site was the same) by 0.01 eV (0.6%), and more held layers by 0.13 eV (7.0%), where the percentages are of those energies' mean size.", "method": "Plane-wave PAW DFT in our DFT code. rev-vdW-DF2 made the structures and vibrations, from starts that learned potentials proposed, and r²SCAN+rVV10, optB88-vdW and RPBE are single points on those structures. optB88-vdW is close kin to rev-vdW-DF2, so their agreement shows little. RPBE has no dispersion, so it binds large fragments too weakly, to the slab and to each other. A star marks what is adsorbed. Energies are electronic, with no zero-point energy unless they say so. PET-MAD ran with D3 dispersion. The slab is Ru100, with its lowest 50 atoms held, in a cell of 1.69 nm² by 25 Å, with a dipole correction. Its k-mesh is 2×2 shifted for structures and 2×2 shifted for energies, which are extrapolated from a Gaussian smearing of 0.2 eV. Each energy had a search for lower electronic states. rev-vdW-DF2's also tested for a magnet, and the other methods have spin only where it found one. In a bond or a structure the slab's atoms are marked (s) and the layer's (l), and z is from the slab's highest atom under the layer alone. Atoms count as bonded within 1.22 times the sum of their covalent radii plus 0.1 Å, and hollows of different stacking aren't told apart. Wavenumbers are with the slab held still, so by the reduced mass the stretch of a bond to one of its atoms is too low, by up to about half where that atom is much the lighter. The layer is held still too, so the stretch of a heavy atom's bond to one of its light atoms can be several times too low. The layer's copies are spectators, and whatever the equation names is added to them. Every structure has that same count, which stay whole on the slab but are arranged anew, and its energy is taken against the layer alone, as its own search arranged it, which needn't be the lowest way. What is added can squeeze the spectators into the rest of a small cell, which can cost more than on a wide face at this coverage. Only a metal atom that is added, bare or in a complex, may bond to spectators, and not if one of its ligands is their like. Any other bond to one counts as another species, and so as another step. Whether such a layer would form, or last at a process's temperature, isn't tested here.", "the_layer_alone_in_rev-vdW-DF2": {"copies_by_their_bonds": {"N to 1 Ru (×2)": 4}}, "known_errors": ["Against 9 binding energies of H, O and small molecules on Ru, Rh and Ir, derived from measurements, the mean absolute error was 0.33 eV (29% of the mean size) in rev-vdW-DF2, 0.49 (43%) in r²SCAN+rVV10, 0.33 (29%) in optB88-vdW and 0.29 (25%) in RPBE. In rev-vdW-DF2, all of them were too strong. RPBE's error is mostly that of NH₃ and two alkanes, which it binds too weakly or not at all. In rev-vdW-DF2, 7 differences between them of over 0.2 eV (0.61 on average) were 25% off, and 100% had the right sign. So rev-vdW-DF2 missed our pass mark (0.2 eV and 25%, with differences under 50% off and 85% right in sign). Trends between faces are barely tested. No measured case had a halogen, a precursor or a large ligand, or was on Mo or a compound.", "That check is of clean faces. Among spectators only two values were checked, water's binding among O on Ru and CO's barrier to burning among O on Rh (with 0.44 of a layer, against the measured 0.5), and the mean absolute error was 0.18 eV (20% of the mean size) in rev-vdW-DF2, 0.33 (37%) in r²SCAN+rVV10, 0.18 (21%) in optB88-vdW and 0.27 (30%) in RPBE. These are too few for a pass.", "A lower arrangement may exist. A fragment that is no step's reactant has seldom had such a start.", "Of 161 random states and tops on covered faces, a search twice as long from another seed found one lower by over 0.1 eV for 29 (18%), by 1.12 eV at most, and only a higher one for 25. It found one for 1 of the 2 that had none.", "In 14 random cases with no spin in the narrower cells, VASP's r²SCAN+rVV10 gave the saddles' heights over their two ends within 0.008 eV of this program's on average (1.0% of their mean size), and 0.04 eV at worst."], "search": "The learned potential PET-MAD relaxed 56 starts, and then 32 changes to the lowest. The starts brought the free molecule down onto the layer or into a hole in it, or took its poses from the clean face, so a lower form may lie behind a barrier. Some were set aside, as it broke up (26 starts). Another learned potential relaxed the lowest again. DFT relaxed 5 of the proposed structures. The given state is from one that was taken from the path of a step.", "reaction": "Si2H6(g) → Si2H6*", "its_energy_eV": {"covered": {"rev-vdW-DF2": -4.01, "r²SCAN+rVV10": -4.71, "optB88-vdW": -3.51, "RPBE": -1.53, "range": "3.18 eV, 92% of their mean size (1.20 eV without RPBE)", "signs": "agree"}}, "in_rev-vdW-DF2": {"bonded": "Si to 3 Ru (×2); H to 1 Ru (×4)", "bonds_to_the_slab_Å": {"Si1–Ru(s)": [2.32, 2.35, 2.41], "H2–Ru(s)": [1.7], "H3–Ru(s)": [1.71], "Si5–Ru(s)": [2.33, 2.38, 2.39], "H7–Ru(s)": [1.7], "H8–Ru(s)": [1.69]}, "own_bonds_Å": {"Si1–H2": 1.87, "Si1–H3": 1.82, "Si1–H4": 1.51, "Si1–Si5": 2.87, "Si5–H6": 1.51, "Si5–H7": 1.79, "Si5–H8": 1.76}, "bader_charge_e": 0.28, "bader_charges_e": {"Si1": 1.44, "H2": -0.3, "H3": -0.36, "H4": -0.65, "Si5": 1.53, "H6": -0.65, "H7": -0.36, "H8": -0.39}, "work_function_eV": {"the_layer_alone": 2.95, "with_it": 3.05}, "wavenumbers_cm-1": "200 206 215 261 313 361 372 400 419 442 516 556 567 609 707 807 849 951 1656 1684 1700 1768 2051 2061", "to_the_nearest_spectators_Å": ["H3–H(l) 2.37", "H8–C(l) 2.47", "H3–H(l) 3.22"], "structure_Å": "Si1 0.00 0.00 1.28; H2 -1.63 0.88 1.53; H3 1.47 0.85 0.65; H4 0.45 0.31 2.68; Si5 1.42 -2.50 1.26; H6 1.92 -2.31 2.67; H7 2.93 -1.79 0.62; H8 1.41 -4.24 1.47; Ru(s) 0.92 0.42 -0.91; Ru(s) -0.42 -1.90 -0.04; Ru(s) -1.72 0.65 -0.14; Ru(s) 2.24 -2.02 -0.92; Ru(s) 0.87 -4.35 -0.13; H(l) 3.43 0.52 1.95; C(l) 2.64 -5.83 2.92; H(l) 2.72 2.62 3.03"}, "notes": ["On the clean face it relaxed to SiHSiH* + 4 H*.", "Some of the clean face's values are from a cell of another width."], "doubts": ["Some of these results are doubtful; see the notes after them."], "notes_on_the_results": {"doubts": ["In rev-vdW-DF2 3 of 5 starts of Si2H6* didn't stay as they were. The lowest of those became SiH2SiH2* + 2 H*, 0.02 eV above the given state, which may be short-lived.", "On PET-MAD 26 of 56 starts of Si2H6* broke up, so it may split where it reaches the slab, as most of those starts put it in a ready hole in the layer. Its state is only the lowest that stayed whole."]}, "run_times": ["a search for a fragment's layers with the learned potential PET-MAD (220 atoms): 7,335 s on 16 vCPUs (AMD EPYC).", "anneals by molecular dynamics, and relaxations with a learned potential, and not DFT (160 atoms): 135 s on one shared H100.", "relaxations with a learned potential, and not DFT, 2 runs (160 to 168 atoms): 2 to 3 s each on one shared H100.", "rev-vdW-DF2 relaxation of a slab in our DFT code, 9 runs (160 to 168 atoms): 300 to 1,564 s each on 16 vCPUs (AMD EPYC, Intel Xeon).", "rev-vdW-DF2 single point on a slab in our DFT code, with a search for lower electronic states, 6 runs (160 to 168 atoms): 94 to 928 s each on 16 vCPUs (AMD EPYC, Intel Xeon).", "a search for a fragment's poses with the learned potential PET-MAD (108 atoms): 1,037 s on 16 vCPUs (Intel Xeon).", "a search for a fragment's poses among spectators with the learned potential PET-MAD (168 atoms): 2,179 s on 16 vCPUs (AMD EPYC).", "r²SCAN+rVV10 single point on a slab in our DFT code, with a search for lower electronic states, 4 runs (160 to 168 atoms): 316 to 581 s each on 16 vCPUs (AMD EPYC, Intel Xeon).", "optB88-vdW single point on a slab in our DFT code, with a search for lower electronic states, 4 runs (160 to 168 atoms): 80 to 293 s each on 16 vCPUs (AMD EPYC, Intel Xeon).", "RPBE single point on a slab in our DFT code, with a search for lower electronic states, 4 runs (160 to 168 atoms): 51 to 175 s each on 16 vCPUs (AMD EPYC, Intel Xeon).", "rev-vdW-DF2 force constants of an adsorbate by finite differences in our DFT code, 2 runs (168 atoms): 939 to 5,637 s each on 16 vCPUs (AMD EPYC, Intel Xeon).", "rev-vdW-DF2 relaxation with a molecule's height held in our DFT code, with the learned potential PET-MAD choosing the steps, 2 runs (168 atoms): 289 to 844 s each on 16 vCPUs (AMD EPYC, Intel Xeon)."]}